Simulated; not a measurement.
{"formula": "W2MoTe2S4", "space_group": "P-6m2", "property": "band gap", "method": {"name": "HSE06, without phonons or spin–orbit coupling, but for the values that name the coupling", "program": "dft", "known_error": "In our tests on 27 semiconductors to which it gave under 1 eV, HSE06 missed the measured gap by 0.2 eV on average."}, "notes": ["The change that spin–orbit coupling makes to the gap is from HSE06 made self-consistent with it."], "structure": {"cell": {"a": 3.275, "c": 20.287}, "sites": [["W", "2g", 0, 0, 0.3333], ["Mo", "1c", "1/3", "2/3", 0], ["Te", "2g", 0, 0, 0.0938], ["S", "2h", "1/3", "2/3", 0.2579], ["S", "2h", "1/3", "2/3", 0.4086]], "relaxed_in": "r²SCAN+rVV10", "starting_structure": "a calculated one from the Alexandria database"}, "values": {"band_gap_eV": 0.18, "gap_type": "indirect", "valence_top_at": "L", "conduction_bottom_at": "K", "least_direct_gap_eV": 0.68, "least_direct_gap_at": "H", "band_gap_with_spin_orbit_eV": 0.17, "least_direct_gap_with_spin_orbit_eV": 0.5}, "ground_state": {"method": "r²SCAN+rVV10", "program": "dft", "energy_above_hull_meV_per_atom": 87, "band_gap_eV": 0.06, "band_gap_with_spin_orbit_eV": 0.0, "magnetic_order": "none"}, "notes_on_the_results": {"notes": ["The remaining notes are on the crystal's structure and ground state.", "Spin–orbit coupling takes the ground state's density of states at the Fermi level from 0.00 to 0.03 per eV per atom."]}, "run_times": {"this_property": ["HSE06 single point with band energies, 2 runs (9 atoms, 128 k-points, bands at 3 k-points): 19 to 27 s each on 16 vCPUs (AMD EPYC).", "HSE06 single point (9 atoms, 128 k-points): 17 s on 16 vCPUs (AMD EPYC).", "HSE06+SOC single point with band energies, 2 runs (9 atoms, 128 k-points): 2.7 min (bands at 2 k-points) and 5.8 min (bands at 3 k-points) on 32 vCPUs (Intel Xeon).", "Together these used 4.8 vCPU-hours."]}}